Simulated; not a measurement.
{"formula": "LuSn2", "space_group": "Cmcm", "property": "phonon spectrum", "method": {"name": "harmonic phonons by finite displacements in r²SCAN", "program": "The DFT code for the forces and phonopy 4.13 for the interpolation, with our own scripts for the force constants and sums", "known_error": "In our tests on crystals that r²SCAN makes metals without moments, the entropy at 298 K was typically 2% from the measured one and at worst 13% too low (13 crystals), the highest optical frequency at Γ, without any longitudinal shift, typically 4% and at worst 14% (14), and the zone's boundary wasn't tested."}, "notes": ["The force constants are from frozen waves at 12 distinct wavevectors, on a superlattice that is at least 12 Å across.", "The electrons are smeared by 0.15 eV, which weakens any anomaly that comes from the Fermi surface.", "The sums over the modes are given whether or not the crystal survives to each temperature, and leave out anharmonicity, thermal expansion and the electrons' part.", "The k-points can move a metal's low modes far: in our tests a denser mesh raised one by half in one metal, and made a large imaginary one real in another.", "An instability that the Fermi surface causes between the calculated wavevectors could be missed, as could a weak one to a uniform strain.", "The Debye temperature is that of a Debye spectrum with the same mean frequency, and can lie far from the usual one, which rests on the sound waves.", "The dispersion's lines are in the reciprocal axes of the conventional cell, and run from Γ up to the wave that doubles the primitive cell. A point with * is interpolated, which is least sure for the lowest branches, and can make a real mode imaginary.", "Wavevectors q are in the reciprocal axes of the conventional cell. After ≡ comes the shortest equivalent one.", "The values leave out spin–orbit coupling."], "values": {"has_imaginary_modes": false, "highest_frequency_cm-1": 167, "optical_frequencies_at_gamma_cm-1": [57, 58, 62, 77, 80, 81, 93, 118, 126, 133, 135, 138, 139, 152, 167], "frequencies_at_zone_boundary_cm-1": {"q = (1, 0, 0) ≡ (0, 1, 0)": [39, 40, 40, 43, 54, 61, 63, 78, 80, 93, 114, 126, 130, 136, 138, 140, 153, 167], "q = (1/2, 1/2, 0)": [47, 64, 73, 89, 93, 94, 94, 103, 108, 114, 116, 118, 122, 122, 126, 129, 133, 156], "q = (1/2, 1/2, 1/2)": [48, 48, 54, 54, 59, 59, 78, 78, 89, 89, 97, 97, 138, 138, 146, 146, 162, 162], "q = (0, 0, 1/2)": [68, 68, 70, 70, 92, 92, 92, 92, 111, 111, 112, 112, 121, 121, 124, 124, 149, 149], "q = (1, 0, 1/2) ≡ (0, 1, 1/2)": [69, 69, 70, 70, 94, 94, 96, 96, 110, 110, 110, 110, 122, 122, 123, 123, 149, 149]}, "dispersion_cm-1": {"(ζ, 0, 0)": {"ζ = 0": [0, 0, 0, 57, 58, 62, 77, 79, 81, 93, 118, 125, 133, 135, 138, 139, 152, 167], "ζ = 1/4*": [38, 50, 62, 64, 78, 81, 86, 86, 89, 98, 115, 126, 129, 129, 134, 136, 142, 162], "ζ = 1/2": [49, 65, 73, 89, 93, 94, 95, 103, 109, 114, 115, 117, 121, 124, 126, 128, 133, 156], "ζ = 3/4*": [40, 45, 62, 68, 76, 81, 82, 90, 94, 98, 108, 121, 130, 132, 134, 137, 145, 162], "ζ = 1": [39, 40, 40, 43, 54, 61, 63, 78, 80, 93, 114, 126, 130, 136, 138, 140, 153, 167]}, "(0, ζ, 0)": {"ζ = 0": [0, 0, 0, 57, 58, 62, 77, 79, 81, 93, 118, 125, 133, 135, 138, 139, 152, 167], "ζ = 1/4*": [11, 11, 16, 56, 57, 62, 77, 79, 81, 92, 118, 126, 132, 136, 138, 138, 152, 167], "ζ = 1/2": [21, 22, 32, 53, 53, 62, 75, 79, 81, 91, 116, 126, 131, 137, 137, 139, 153, 167], "ζ = 3/4*": [31, 32, 45, 48, 48, 63, 69, 78, 80, 92, 114, 126, 130, 136, 137, 140, 153, 167], "ζ = 1": [39, 40, 40, 43, 54, 61, 63, 78, 80, 93, 114, 126, 130, 136, 138, 140, 153, 167]}, "(0, 0, ζ)": {"ζ = 0": [0, 0, 0, 57, 58, 62, 77, 79, 81, 93, 118, 125, 133, 135, 138, 139, 152, 167], "ζ = 1/8*": [19, 28, 36, 64, 66, 66, 69, 81, 91, 94, 118, 124, 125, 133, 137, 142, 149, 165], "ζ = 1/4*": [37, 54, 60, 67, 79, 81, 84, 85, 96, 97, 111, 117, 119, 131, 133, 142, 143, 161], "ζ = 3/8*": [53, 62, 76, 77, 80, 88, 96, 98, 98, 100, 112, 114, 115, 124, 131, 132, 145, 155], "ζ = 1/2": [68, 68, 70, 70, 92, 92, 92, 92, 111, 111, 112, 112, 121, 121, 124, 124, 149, 149]}}, "density_of_states": {"bin_width_cm-1": 10, "percent_of_modes": [0, 0, 0, 1, 4, 7, 8, 9, 12, 10, 6, 8, 7, 13, 5, 4, 4]}, "mean_frequency_cm-1": 101, "mean_frequency_by_element_cm-1": {"Lu": 91, "Sn": 105}, "debye_temperature_of_the_mean_frequency_K": 193, "widest_gap_cm-1": 0, "zero_point_energy_meV_per_atom": 18.7, "vibrational_free_energy_meV_per_atom": {"50 K": 17, "100 K": 10, "200 K": -19, "298 K": -60, "600 K": -230, "1000 K": -516}, "vibrational_entropy_J_per_K_mol_atoms": {"50 K": 7.5, "100 K": 19.6, "200 K": 35.2, "298 K": 44.8, "600 K": 62.1, "1000 K": 74.8}, "isochoric_heat_capacity_J_per_K_mol_atoms": {"50 K": 13.3, "100 K": 20.8, "200 K": 23.8, "298 K": 24.4, "600 K": 24.8, "1000 K": 24.9}, "isochoric_specific_heat_at_298_K_J_per_g_K": 0.178, "mean_on_site_force_constant_N_per_m": {"Lu": 95, "Sn": 86}, "rms_displacement_along_one_axis_at_298_K_Å": {"Lu": 0.087, "Sn": 0.095}, "rms_displacement_along_one_axis_at_0_K_Å": {"Lu": 0.035, "Sn": 0.04}, "rms_displacement_by_axis_at_298_K_Å": {"Lu": {"a": 0.084, "b": 0.088, "c": 0.089}, "Sn": {"a": 0.091, "b": 0.106, "c": 0.088}}}, "structure": {"cell": {"a": 4.326, "b": 16.143, "c": 4.295}, "sites": [["Lu", "4c", 0, 0.0992, 0.25], ["Sn", "4c", 0, 0.4365, 0.25], ["Sn", "4c", 0, 0.7495, 0.25]], "relaxed_in": "r²SCAN", "starting_structure": "a calculated one from the Materials Project"}, "ground_state": {"method": "r²SCAN", "program": "dft", "energy_above_hull_meV_per_atom": 0, "magnetic_order": "none"}, "notes_on_the_results": {"notes": ["The zone's boundary is listed only where a wave doubles the cell. The softest mode there has 54% of its kinetic energy on Lu and 46% on Sn, and moves the atoms mostly along c. Sn moves furthest.", "The spectrum has no gap wider than 6 cm⁻¹."]}, "run_times": {"this_property": ["r²SCAN single point (6 atoms, 768 k-points): 25 s on 4 vCPUs (Intel Xeon).", "r²SCAN single point, 56 runs: from 28 s (6 atoms, 768 k-points) to 3.5 min (24 atoms, 192 k-points) on 16 vCPUs, summing to 98 min.", "phonopy, phonon spectrum and thermal properties from given force constants (6 atoms): 1 s on 4 vCPUs (AMD EPYC).", "phonopy, phonon density of states from given force constants (6 atoms): 2 s on 4 vCPUs (AMD EPYC).", "phonopy, phonon dispersion from given force constants (6 atoms): 2 s on 4 vCPUs (AMD EPYC).", "Together these used 26 vCPU-hours."]}}